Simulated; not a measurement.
{"formula": "NiIrO4", "space_group": "I4_1md", "property": "plasma frequency and Fermi velocity", "method": {"name": "r²SCAN+U (U = 2.4 eV on Ni)", "program": "The DFT code and BoltzTraP2 26.3.1", "known_error": "In our tests on 28 metals, its plasma frequencies missed the measured ones by 13% in the median and were mostly too high, most of all in the magnets Fe and FeSn, at 1.7 and 2.6 times the measured."}, "notes": ["BoltzTraP2 interpolated the bands from 163 irreducible k-points. The sums over the Fermi surface are at 300 K, without spin–orbit coupling. The plasma frequency is Drude's, unscreened. All electrons are taken to have one mean free path λ, which isn't calculated. Correlations that make electrons heavier are left out.", "These figures depend on the U, and this method can leave a real Mott insulator metallic.", "These are the figures of the magnetic order that is given, and can change much with that order.", "The remaining notes are on the crystal's structure and ground state.", "r²SCAN+U can choose the wrong magnetic order, or give one to a crystal that really has none."], "caution": "The crystal's structure or ground state is in some doubt; see the notes after the results.", "structure": {"cell": {"a": 6.277, "c": 6.155}, "sites": [["Ni", "4a", 0, 0, 0], ["Ir", "4a", 0, 0, 0.4867], ["O", "8b", 0, 0.1966, 0.2486], ["O", "8b", 0, 0.1964, 0.736]], "relaxed_in": "r²SCAN+U (U = 2.4 eV on Ni)", "starting_structure": "a calculated one from the Alexandria database"}, "values": {"plasma_frequency_eV": 1.96, "rms_fermi_velocity_1e5_m_per_s": 1.97, "resistivity_times_mean_free_path_1e-16_ohm_m2": 27.1, "lowest_plasma_frequency_eV": 1.53, "highest_plasma_frequency_eV": 2.14, "resistivity_times_mean_free_path_along_best_axis_1e-16_ohm_m2": 23.0, "resistivity_times_mean_free_path_along_worst_axis_1e-16_ohm_m2": 42.0, "spin_polarisation_of_current_percent": 16}, "ground_state": {"method": "r²SCAN+U", "program": "dft", "energy_above_hull_meV_per_atom": 14, "magnetic_order": "ferromagnetic"}, "notes_on_the_results": {"notes": ["The plasma frequency is 2.14 eV in the ab plane and 1.53 along c, with a root mean square of 1.96.", "The resistivity times λ is 23.0 × 10⁻¹⁶ Ω m² in the ab plane and 42.0 along c, with a harmonic mean of 27.1.", "The mean plasma frequency is 1.49 eV for the majority spin and 1.27 eV for the minority spin, which add in squares. In these sums the two spins have 0.26 and 0.12 states per eV and atom, with root-mean-square velocities of 1.81 and 2.30 × 10⁵ m/s. With one relaxation time, the current's spin polarisation is 16%, in favour of the majority spin.", "The remaining notes are on the crystal's structure and ground state.", "The crystal lies 14 meV per atom above another structure of this formula, one from OQMD in space group Cmmm.", "The crystal comes out as a metal with its U, which suits insulators: a U favours moments, and an order of charges or orbitals that would open a gap can be missed."]}, "run_times": {"this_property": ["r²SCAN+U single point with band energies, 3 runs (12 atoms, 768 k-points, spin-polarised): from 26 s (bands at 75 k-points) to 46 s (bands at 320 k-points) on 16 vCPUs (AMD EPYC), summing to 1.8 min.", "BoltzTraP2, band interpolation and Boltzmann transport, 2 runs (12 atoms, 9 bands): 4 s (75 irreducible k-points) and 5 s (163 irreducible k-points) on 4 vCPUs (AMD EPYC).", "Together these used 29 vCPU-minutes."]}}